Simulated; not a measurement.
{"formula": "InAlF6", "space_group": "R-3", "property": "lattice thermal conductivity", "of": {"temperature_K": 600}, "method": {"name": "the phonons' Boltzmann equation with three-phonon, four-phonon and isotope scattering, and wave-like tunnelling between branches, on forces from r²SCAN", "program": "The DFT code, phono3py 4.13 and FourPhonon 1.3, with our own scripts for the force constants", "known_error": "In our test of r²SCAN near 300 K on 7 crystals with such strongly damped phonons, it was typically a factor of 1.4 from the measured value, and mostly too low."}, "notes": ["In and Al are ordered here on sites with like surroundings, over which a real sample may mix them at random. The conductivity is the ordered model's. Scattering by disorder is left out, so the disordered alloy's may be several times lower, above all where it mixes unlike masses.", "The conductivity is a mean over directions, for the perfect lattice as it is at 0 K, whether or not that survives to this temperature.", "The force constants were fitted to the forces in 170 randomly displaced supercells, with Born charges found by perturbation theory with r²SCAN.", "The strongest bonds set the cubic forces' share, which says little of a loosely held atom.", "The carriers' medians are weighted by the heat that each mode carries, and that of the free path needn't be the product of the other two. These medians follow whichever modes still carry the heat, so more scattering can raise them.", "Branches are counted from the lowest at each wavevector.", "The phonons' mesh has 1,089 wavevectors, and a listed mode's share of the heat is that of all its equivalent wavevectors together. The modes nearest Γ also stand for the longer waves that the mesh misses, so their shares, and those of the lowest frequencies, depend on the mesh. The four-phonon rates are sampled at random, so the lifetime and share of a mode that is scattered mostly that way can be far off.", "Tunnelling between branches is in the conductivity, and is left out of the shares of the heat and of the medians.", "Wavevectors q are in the reciprocal axes of the conventional cell.", "The remaining notes are on the crystal's structure and ground state.", "The gap of a halide in r²SCAN is typically 25 to 35% too narrow, by our tests."], "caution": "Some of these results are doubtful; see the notes after them.", "values": {"conductivity_W_per_m_K": 3.1, "conductivity_by_axis_W_per_m_K": {"a": 2.8, "b": 2.8, "c": 3.8}, "isotopically_pure_conductivity_W_per_m_K": 3.1, "conductivity_in_100_nm_grains_W_per_m_K": 2.5, "conductivity_by_axis_within_one_100_nm_grain_W_per_m_K": {"a": 2.3, "b": 2.3, "c": 3.0}, "frequency_below_which_heat_is_carried_in_100_nm_grains_cm-1": {"50%": 66, "90%": 334}, "percent_of_heat_by_the_lowest_three_branches_in_100_nm_grains": 80, "lattice_thermal_diffusivity_mm2_per_s": 1.0, "isochoric_heat_capacity_MJ_per_m3_K": 3.11, "heat_carriers": {"median_free_path_nm": 13, "median_speed_km_per_s": 3.2, "median_lifetime_ps": 3.9, "percent_of_heat_capacity_that_carries_half_the_heat": 0.86}, "frequency_below_which_heat_is_carried_cm-1": {"50%": 53, "90%": 236}, "percent_of_heat_by_frequency_cm-1": {"0 to 50": 46, "50 to 100": 36, "100 to 150": 4, "150 to 200": 3, "200 to 250": 1, "250 to 300": 1, "300 to 350": 1, "350 to 400": 0, "400 to 450": 2, "450 to 500": 2, "over 500": 4}, "percent_of_heat_by_branch": {"1": 37, "2": 34, "3": 15, "4": 0, "5": 1, "6": 2, "7 to 24": 12}, "modes_that_carry_the_most_heat": [{"branch": 2, "at": "q = (1/11, 0, 0)", "equivalent_wavevectors": 6, "frequency_cm-1": 24, "speed_km_per_s": 4.7, "lifetime_ps": 26, "percent_of_heat": 8.0}, {"branch": 1, "at": "q = (1/11, 0, 0)", "equivalent_wavevectors": 6, "frequency_cm-1": 18, "speed_km_per_s": 3.8, "lifetime_ps": 38, "percent_of_heat": 7.6}, {"branch": 3, "at": "q = (1/11, 0, 0)", "equivalent_wavevectors": 6, "frequency_cm-1": 32, "speed_km_per_s": 5.4, "lifetime_ps": 9.1, "percent_of_heat": 3.7}, {"branch": 2, "at": "q = (0, 1/11, 1/3)", "equivalent_wavevectors": 6, "frequency_cm-1": 31, "speed_km_per_s": 4.0, "lifetime_ps": 16, "percent_of_heat": 3.6}, {"branch": 1, "at": "q = (0, 1/11, 1/3)", "equivalent_wavevectors": 6, "frequency_cm-1": 25, "speed_km_per_s": 2.7, "lifetime_ps": 19, "percent_of_heat": 2.1}, {"branch": 1, "at": "q = (1/11, 0, 1/3)", "equivalent_wavevectors": 6, "frequency_cm-1": 23, "speed_km_per_s": 2.2, "lifetime_ps": 25, "percent_of_heat": 1.6}, {"branch": 3, "at": "q = (0, 0, 1/3)", "equivalent_wavevectors": 2, "frequency_cm-1": 41, "speed_km_per_s": 4.8, "lifetime_ps": 10, "percent_of_heat": 1.5}, {"branch": 1, "at": "q = (1/11, 1/11, 0)", "equivalent_wavevectors": 6, "frequency_cm-1": 27, "speed_km_per_s": 2.6, "lifetime_ps": 19, "percent_of_heat": 1.4}], "heat_capacity_weighted_anharmonic_linewidth_percent_of_frequency": 5.6, "cubic_forces_at_classical_thermal_displacements_percent_of_harmonic": 24, "four_phonon_percent_of_heat_carrying_phonons_scattering": 17, "tunnelling_percent_of_conductivity": 15}, "structure": {"cell": {"a": 5.067, "c": 13.488}, "sites": [["In", "3a", 0, 0, 0], ["Al", "3b", 0, 0, 0.5], ["F", "18f", 0.027, 0.3944, 0.2441]], "relaxed_in": "r²SCAN", "starting_structure": "a calculated one from the Alexandria database"}, "ground_state": {"method": "r²SCAN", "program": "dft", "energy_above_hull_meV_per_atom": 0, "magnetic_order": "none"}, "notes_on_the_results": {"notes": ["The conductivity would be 18% higher without four-phonon scattering, and unchanged in the relaxation-time approximation.", "Our own correction for the longest sound waves, which phono3py's mesh samples poorly, gives 11% of the conductivity.", "The grains' walls are taken to scatter every phonon. The conductivity in grains includes 0.47 W/(m K) of tunnelling, which was calculated again with the walls' scattering added to the modes' widths. The values by axis within one grain include tunnelling.", "Tunnelling isn't calculated again for the mean values without four-phonon scattering and with one isotope of each element, but is held at 0.47 W/(m K).", "By the fitted force constants, the lowest optical mode at Γ is 131 cm⁻¹, with 100% of its kinetic energy on F; and the lowest mode of the waves that double the cell, at q = (0, 1/2, 1), is 68 cm⁻¹, moving the atoms mostly perpendicular to c, with 52% of its kinetic energy on In, 36% on F and 12% on Al. A mode can be low because its atoms are heavy, so these shares needn't show which atom is held most loosely.", "At 600 K its phonons are strongly damped. Heat then also shifts their frequencies, which is left out, and can change the value by a third or more.", "A separate calculation of its harmonic spectrum, by frozen waves, found no imaginary mode at its own wavevectors."]}, "run_times": {"this_property": ["Drawing of randomly displaced supercells: 2 s on 4 vCPUs (AMD EPYC).", "r²SCAN single point, 174 runs: from 5 s (24 atoms, 9 k-points) to 19 s (40 atoms, 12 k-points) on 4 vCPUs (AMD EPYC), summing to 35 min.", "r²SCAN DFPT permittivity and Born charges with their ground state (8 atoms, 98 k-points, further k-points of its own for the field's response): 6 s on 16 vCPUs (AMD EPYC).", "phono3py and FourPhonon, phonon Boltzmann transport with three-phonon scattering and randomly sampled four-phonon processes, after a fit of force constants to given forces (8 atoms, 1,089 three-phonon q-points): 3.5 min on 16 vCPUs (AMD EPYC).", "Together these used 3.3 vCPU-hours."]}}